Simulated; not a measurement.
{"formula": "Y2CrTiO6", "space_group": "P2_1/c", "property": "magnetic ordering temperature, exchange couplings and magnons", "method": {"name": "r²SCAN+U (U = 1 eV on Cr and 1.4 eV on Ti) fit to collinear orders' energies, with a classical Monte Carlo", "program": "The DFT code and UppASD 6.0.2", "known_error": "On oxides and fluorides with a U it was mostly too low, and came within a quarter of the measured ordering temperature for 7 of 9 in our first test but only 1 of 11 in a second, where it gave 0.1 to 2 times the measured one, and it was far too high for a ferromagnetic iodide."}, "notes": ["These values belong to the calculated collinear order, which may well not be the real one, and another order would have others.", "The couplings are from the energies of collinear orders, with the relaxed crystal held. 25 runs were made, in cells of up to 40 atoms. The k-meshes have 24 to 48 points.", "The model leaves out anisotropy, which can hold a collinear order against a small gain.", "The Curie–Weiss temperature is much rougher than an ordering temperature, and can have the wrong sign where couplings compete.", "A coupling's neighbours are the number of such pairs that an atom of its first site has, on average.", "With a U the couplings and magnons may still be too strong. Classical spins order too low, which can hide that in the temperature.", "The remaining notes are on the crystal's structure and ground state.", "In our tests on oxides, the gap in r²SCAN with a U missed measured ones by 0.5 eV on average, and was about as often too wide as too narrow.", "r²SCAN+U can choose the wrong magnetic order, or give one to a crystal that really has none."], "caution": "Some of these results are doubtful; see the notes after them.", "structure": {"cell": {"a": 5.281, "b": 5.66, "c": 9.269, "beta": 125.48}, "sites": [["Y", "4e", 0.2284, 0.0712, 0.7504], ["Cr", "2a", 0, 0, 0], ["Ti", "2d", 0.5, 0, 0.5], ["O", "4e", 0.1292, 0.1996, 0.4439], ["O", "4e", 0.248, 0.6893, 0.4433], ["O", "4e", 0.365, 0.0411, 0.2502]], "relaxed_in": "r²SCAN+U (U = 1 eV on Cr and 1.4 eV on Ti)", "starting_structure": "a calculated one from the Open Quantum Materials Database"}, "values": {"neel_temperature_K": null, "mean_field_temperature_K": null, "curie_weiss_temperature_K": -21, "model_keeps_the_order": false, "magnon_bandwidth_meV": null, "mean_spins_with_what_they_induce_μB": {"Cr": 3.0, "Ti": 1.0}, "chief_couplings": [{"pair": "Cr–Ti", "distance_Å": 3.77, "neighbours": 2, "spins": "parallel", "J_meV": 1.9}, {"pair": "Cr–Ti", "distance_Å": 3.87, "neighbours": 2, "spins": "opposed", "J_meV": -9.1}, {"pair": "Cr–Ti", "distance_Å": 3.87, "neighbours": 2, "spins": "opposed", "J_meV": 3.6}, {"pair": "Cr–Ti", "distance_Å": 6.45, "neighbours": 2, "spins": "parallel", "J_meV": -0.13}, {"pair": "Cr–Ti", "distance_Å": 6.8, "neighbours": 2, "spins": "parallel", "J_meV": -0.1}, {"pair": "Cr–Cr", "distance_Å": 5.28, "neighbours": 2, "spins": "parallel", "J_meV": 0.35}, {"pair": "Cr–Cr", "distance_Å": 5.38, "neighbours": 4, "spins": "opposed", "J_meV": -0.17}, {"pair": "Cr–Cr", "distance_Å": 5.43, "neighbours": 4, "spins": "opposed", "J_meV": -0.35}, {"pair": "Cr–Cr", "distance_Å": 7.55, "neighbours": 2, "spins": "parallel", "J_meV": 0.19}, {"pair": "Ti–Ti", "distance_Å": 5.38, "neighbours": 4, "spins": "opposed", "J_meV": -0.08}, {"pair": "Ti–Ti", "distance_Å": 5.43, "neighbours": 4, "spins": "opposed", "J_meV": 0.1}, {"pair": "Ti–Ti", "distance_Å": 5.66, "neighbours": 2, "spins": "parallel", "J_meV": -0.31}]}, "ground_state": {"method": "r²SCAN+U", "program": "dft", "energy_above_hull_meV_per_atom": 24, "magnetic_order": "antiferromagnetic"}, "notes_on_the_results": {"notes": ["They are fitted to E = −Σ J e·e over pairs of unit vectors, so a positive J favours parallel spins. There are 15 couplings, out to 7.5 Å, which take in those of longer bonds. Of the couplings, 3 are too small to tell from none, and taken as none. The fit has no separate term for 2 bonds within that reach, the shortest at 6.53 Å, so their couplings are either missing or taken in by others. The fit misses the energies by 0.08 meV per spin, where those energies span 25 meV per spin. One of the orders lies 4.9 meV per spin below the calculated order.", "All of one atom's couplings add up to: Cr +17.4, Ti +13.6 meV. In such a sum each counts as positive where it favours this order. In the model, parallel spins lie 12 meV per spin above this order, with the structure held.", "Cooled in UppASD, the model ends in a spiral or canted state, 5.2 meV per spin below this order. That gain is 40.3% of the cooled state's energy. In that state the Cr–Ti pairs at 3.77 Å that are parallel in this order have a mean cosine of +0.17, and the Cr–Ti pairs at 3.87 Å that are opposed in this order have a mean cosine of 0.00.", "In a classical Monte Carlo (UppASD) the cooled state orders at 50 K, against 100 K in mean field. Since that state isn't the collinear order that was calculated, neither of its temperatures is given as a value.", "With the same couplings, quantum spins that all had one S would have mean-field and Curie–Weiss temperatures (S + 1)/S times as large as these classical ones. But the model's moments differ in size, and if the real spins do too, no such factor holds.", "The remaining notes are on the crystal's structure and ground state.", "The lowest calculated mixture of competing phases rests on the fitted energy of Cr, with which that metal's compounds are usually off by 0.1 eV for each of its atoms, and seldom by over 0.3. Alloys and other metal-rich compounds of Cr are left out in r²SCAN+U, and one of them might lower the mixture."]}, "run_times": {"this_property": ["r²SCAN+U single point, 23 runs (spin-polarised): from 12 s (20 atoms, 48 k-points) to 41 s (40 atoms, 24 k-points) on 16 vCPUs (AMD EPYC), summing to 9.9 min.", "r²SCAN+U single point, 2 runs (20 atoms, 48 k-points, spin-polarised): 30 s each on 4 vCPUs (AMD EPYC).", "UppASD, classical Heisenberg Monte Carlo temperature scan with the model's ground state (4 spins and 42 couplings per cell, supercells of some thousands of spins): 25 s on 16 vCPUs (Intel Xeon).", "Together these used 2.8 vCPU-hours."]}}